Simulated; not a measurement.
{"property": "migration barrier of a dopant or an impurity", "host": "SnO2", "host_structure": "rutile", "guest": "As", "defect": "interstitial As", "charge": 5, "unpaired_electrons": 0, "choice_of_charge": "A rough first look in r²SCAN tried the charges +5, +3, +1 and −1, and set aside −1, for which it had no lowest form that held its carriers. This one was taken as the lowest of the rest over part of the gap. It needn't be the stable one at a given Fermi level.", "definition": "The highest point of the lowest path that was found on which the guest can travel without end in at least one direction, counted from the defect's lowest form (a form is a relaxed local minimum), at a fixed charge and spin. As for diffusion in equilibrium, the path needn't pass through that form, though a guest that starts there has to get out of it first. The guest may take a host atom's site while that atom stays beside it (within 3.3 Å for the lowest form, unless the path has a lower one, and about 4.7 Å on the way, or 0.3 Å more in the larger cell). It leaves out the energy to form the defect, and any trapping at others.", "method": "Plane-wave PAW DFT in our DFT code, on the host's r²SCAN lattice, with the supercell fixed and all atoms free. Forms were relaxed from many starts and joined by climbing-image elastic bands, in r²SCAN at 420 eV, in 72 sites with one mean-value k-point. The search then went on from its low forms and hops in 270 sites with one mean-value k-point. In all it took 77 relaxations and 47 bands in r²SCAN. r²SCAN's barrier is from single points on the deciding structures, at 520 eV with 2×2×2 k-points. HSE06's adds to each of those the change from r²SCAN to HSE06 in the 72-site cell, where both relaxed the forms and the bands. HSE06 had no search of its own. The barrier has no spin polarisation. Single points at 420 eV, with the searches' k-points, then tested the lowest form and the highest saddle against r²SCAN's triplet and, if that lay under 2.5 eV above, against a start with opposite spins. Warnings about magnetism can come from those. A charged cell has a uniform background, and no correction, which would nearly cancel in a barrier. There is no zero-point, thermal, spin–orbit or added dispersion term.", "known_errors": "Against measured barriers of interstitials, r²SCAN missed 13 in covalent semiconductors, mostly silicon, by 0.11 eV on average (at worst 0.75 too low); 5 of H, Li and He in TiO₂, SnO₂ and In₂O₃ by 0.42 eV on average (at worst 1.15 too low); and 10 loosely measured ones, most in nitrides, by 0.43 eV on average (at worst 1.15 too low). HSE06 did about as well. None was of a halogen or in HfO₂, ZrO₂ or Al₂O₃, and a measured barrier can include trapping or be along a harder direction. The search can miss a lower form or path. A second one, with other random starts and twice the effort, moved 3 of 97 barriers by over 0.1 eV. VASP, on the same structures, came within 0.02 eV of 18 r²SCAN barriers of closed-shell defects in hosts with a gap, on average, and 0.11 at worst.", "migration_barrier_eV": {"r2SCAN": 0.94, "HSE06": 0.95}, "r2SCAN_barrier_is_for_travel": "along [0 0 1]", "directions": {"about": "These are r²SCAN's as relaxed, and those by extent count from form A. Directions and planes are in the conventional cell, and stand for their equivalents, which together may span more dimensions than one path does. All but the lowest had a lighter search, and so are upper bounds.", "r2SCAN_barriers_by_extent_of_travel_eV": {"along [0 0 1]": 0.94, "in all three dimensions": 1.83}}, "path": {"about": "Structures and energies here are r²SCAN's as relaxed, before the final single points, and energies count from form A. A letter stands for all of a form's copies by symmetry, and a hop may be taken either way. Up to five of the lowest forms are listed, with those on the path. Other atoms than those named may lie well off their sites.", "forms": {"A": {"r2SCAN_energy_eV": 0.0, "is": "As between the sites. Nearest to the guest are 6 O at 1.79 to 1.87 Å."}, "B": {"r2SCAN_energy_eV": 0.85, "is": "As 0.7 Å from a site of Sn, with a displaced Sn atom 3.0 Å from it. Nearest to the guest are 4 O at 1.68 to 1.79 Å."}, "C": {"r2SCAN_energy_eV": 0.9, "is": "As 0.5 Å from a site of Sn, with a displaced Sn atom 2.8 Å from it. Nearest to the guest are 5 O at 1.69 to 1.96 Å."}, "D": {"r2SCAN_energy_eV": 1.06, "is": "As 0.4 Å from a site of Sn, with a displaced Sn atom 3.1 Å from it. Nearest to the guest are 5 O at 1.72 to 2.00 Å."}}, "hops": [{"hop": 1, "between": ["A", "A"], "largest_moves": "As by 1.6 Å", "r2SCAN_energies_along_it_eV": [0.0, 0.65, 0.94, 0.65, 0.0], "is_the_highest": true}], "a_sequence_of_hops_that_repeats": [1], "at_the_highest_saddle": "Nearest to the guest are 4 O at 1.71 Å."}, "r2SCAN_as_relaxed_by_sites_in_the_supercell_eV": {"72": 0.94, "270": 0.94, "72, for the larger cell's form and saddle": 0.93}, "structures": {"about": "The cells are the host's r²SCAN ones. The atoms are those within 4.5 Å of the guest, in Å from it, as r²SCAN relaxed them. The saddle needn't lie beside the lowest form.", "space_group": "P4_2/mnm (136)", "conventional_cell_ang": [[4.76, 0.0, 0.0], [0.0, 4.76, 0.0], [0.0, 0.0, 3.2]], "supercell_ang": [[14.28, 0.0, 0.0], [0.0, 14.28, 0.0], [0.0, 0.0, 16.002]], "lowest_form": ["As 0.00 0.00 0.00", "O 1.00 1.48 0.00", "O -1.00 -1.48 0.00", "O -1.16 0.73 -1.27", "O 1.16 -0.73 -1.27", "O 1.17 -0.73 1.27", "O -1.17 0.73 1.27", "Sn -2.81 -0.07 0.00", "Sn 2.81 0.07 0.00", "Sn 0.00 -2.59 1.66", "Sn 0.00 2.58 -1.66", "Sn 0.00 -2.58 -1.66", "Sn 0.00 2.59 1.66", "O -0.92 3.31 0.00", "O 0.92 -3.31 0.00", "O -0.89 -1.47 3.15", "O 0.89 1.47 3.15", "O 0.89 1.47 -3.15", "O -0.89 -1.47 -3.15", "O -3.31 -0.96 1.67", "O 3.31 0.96 1.67", "O -3.31 -0.96 -1.68", "O 3.31 0.96 -1.68", "Sn -2.39 -0.07 3.27", "Sn 2.39 0.07 3.27", "Sn 2.39 0.07 -3.27", "Sn -2.39 -0.07 -3.27", "O -3.85 1.55 0.00", "O 3.85 -1.55 0.00", "O -1.50 -3.88 1.58", "O 1.50 3.88 1.58", "O -1.50 -3.88 -1.59", "O 1.50 3.88 -1.59"], "highest_saddle": ["As 0.00 0.00 0.00", "O 0.88 1.27 0.72", "O -1.27 0.88 -0.72", "O -0.88 -1.27 0.72", "O 1.27 -0.88 -0.72", "O 0.87 1.48 -2.27", "O -0.87 -1.48 -2.27", "O -1.48 0.87 2.28", "O 1.48 -0.87 2.28", "Sn 0.03 -2.80 -0.92", "Sn -0.03 2.80 -0.92", "Sn -2.80 -0.03 0.93", "Sn 2.80 0.03 0.93", "Sn 2.45 0.10 -2.47", "Sn -2.45 -0.10 -2.47", "Sn -0.10 2.45 2.47", "Sn 0.10 -2.45 2.47", "O -3.27 -0.93 -0.78", "O 3.27 0.93 -0.78", "O -0.93 3.27 0.79", "O 0.93 -3.27 0.79", "O 1.55 3.90 -0.79", "O -1.55 -3.90 -0.79", "O -3.90 1.55 0.79", "O 3.90 -1.55 0.79", "O -1.03 3.32 -2.51", "O 1.03 -3.32 -2.51", "O -3.32 -1.03 2.52", "O 3.31 1.03 2.52", "O 1.43 -0.85 -3.95", "O -1.43 0.85 -3.96", "O 0.85 1.43 3.96", "O -0.85 -1.43 3.96"]}, "warnings_in_any_run_including_those_set_aside": {"cutoff_below_recommended": "The cutoff of 420 eV is below the recommended 500 eV.", "neb_end_point": "The first end point is at least 0.562 eV higher than another geometry on the same side of the energy maximum, so the barrier from this end point is underestimated.", "lost_moment": "An atom or the cell lost its initial magnetic moment."}, "run_times": ["a first look at one charge, with several r²SCAN relaxations side by side, in our DFT code (73 atoms): 171 s on 16 vCPUs (AMD EPYC).", "a stretch of the search, which is many r²SCAN relaxations and elastic bands, in our DFT code, 2 runs (73 to 271 atoms): 4,000 to 4,310 s each on 16 vCPUs (AMD EPYC).", "r²SCAN single point, in our DFT code, 2 runs (73 atoms): 14 to 15 s each on 16 vCPUs (AMD EPYC).", "r²SCAN single point, at the higher cutoff and on the finer mesh, in our DFT code, 2 runs (271 atoms): 376 to 398 s each on 16 vCPUs (AMD EPYC).", "relaxations in r²SCAN and then in HSE06, in our DFT code (73 atoms): 43 s on 16 vCPUs (AMD EPYC).", "elastic bands in r²SCAN and then in HSE06, with their ends' relaxations, in our DFT code (73 atoms): 237 s on 16 vCPUs (AMD EPYC).", "HSE06 single point, in our DFT code (73 atoms): 39 s on 16 vCPUs (AMD EPYC).", "r²SCAN single points that test a closed shell against spin-polarised states, in our DFT code, 3 runs (73 to 271 atoms): 37 to 669 s each on 16 vCPUs (AMD EPYC)."]}